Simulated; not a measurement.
{"formula": "LaRhTiO6", "space_group": "C2", "property": "magnetic ordering temperature, exchange couplings and magnons", "method": {"name": "r²SCAN linear response, with a classical Monte Carlo", "program": "The DFT code and UppASD 6.0.2"}, "notes": ["These values belong to the calculated collinear order, which may well not be the real one, and another order would have others.", "The spins are turned slightly, with all the electrons free to relax, and the energy is mapped on E = −Σ J e·e over pairs of unit vectors, so a positive J favours parallel spins.", "The model leaves out anisotropy, which can hold a collinear order against a small gain.", "The Curie–Weiss temperature is much rougher than an ordering temperature, and can have the wrong sign where couplings compete.", "A coupling's neighbours are the number of such pairs that an atom of its first site has, on average.", "With the same couplings, quantum spins S would have mean-field and Curie–Weiss temperatures (S + 1)/S times as large as these classical ones.", "An element's sites are numbered as they come in the structure.", "The remaining notes are on the crystal's structure and ground state.", "r²SCAN can choose the wrong magnetic order, or give one to a crystal that really has none."], "caution": "Some of these results are doubtful; see the notes after them.", "values": {"curie_temperature_K": null, "mean_field_temperature_K": null, "curie_weiss_temperature_K": 13, "model_keeps_the_order": false, "magnon_bandwidth_meV": null, "mean_spins_with_what_they_induce_μB": {"Rh": 2.0}, "chief_couplings": [{"pair": "Rh–Rh", "distance_Å": 4.93, "neighbours": 2, "J_meV": 0.61}, {"pair": "Rh–Rh", "distance_Å": 5.03, "neighbours": 1, "J_meV": -0.58}, {"pair": "Rh–Rh", "distance_Å": 5.23, "neighbours": 2, "J_meV": 1.41}, {"pair": "Rh–Rh", "distance_Å": 5.25, "neighbours": 2, "J_meV": 1.36}, {"pair": "Rh–Rh", "distance_Å": 6.97, "neighbours": 1, "J_meV": -0.78}, {"pair": "Rh–Rh", "distance_Å": 7.3, "neighbours": 3, "J_meV": -1.2}, {"pair": "Rh–Rh", "distance_Å": 7.3, "neighbours": 2, "J_meV": 0.31}]}, "structure": {"cell": {"a": 11.25, "b": 8.708, "c": 5.234, "beta": 114.89}, "sites": [["La", "2a", 0, 0, 0], ["La", "2b", 0, 0.4039, 0.5], ["Rh", "4c", 0.2465, 0.7822, 0.7167], ["Ti", "4c", 0.2255, 0.6261, 0.1942], ["O", "4c", 0.1379, 0.2376, 0.8919], ["O", "4c", 0.143, 0.157, 0.3978], ["O", "4c", 0.1429, 0.462, 0.2809], ["O", "4c", 0.1442, 0.7879, 0.2871], ["O", "4c", 0.1448, 0.6166, 0.7904], ["O", "4c", 0.1483, 0.9359, 0.7801]], "relaxed_in": "r²SCAN", "starting_structure": "a calculated one from the Alexandria database"}, "ground_state": {"method": "r²SCAN", "program": "dft", "energy_above_hull_meV_per_atom": 92, "magnetic_order": "ferromagnetic", "kind_of_order_is_decided_in_this_method": false}, "notes_on_the_results": {"notes": ["In this calculation it is an insulator, with a gap of 0.48 eV. That is judged on a k-mesh, between whose points so narrow a gap may close. The moments on O6 (0.38 μB), O2 (0.22 μB) and O5 (0.11 μB) count as induced, and not as spins. Induced moments are by Hirshfeld's partitioning.", "All of one atom's couplings add up to: Rh +3.47 meV. The model fades them out between 7 and 14 Å, and each sum is of the faded ones, though the chief couplings are given whole. Couplings that aren't listed change these sums markedly.", "Cooled in UppASD, the model ends in another collinear order, 3.3 meV per spin below this order. That gain is 65.3% of the cooled state's energy. In that state the Rh–Rh pairs at 6.97 Å that are parallel in this order have a mean cosine of −1.00, and the Rh–Rh pairs at 7.30 Å that are parallel in this order have a mean cosine of −1.00.", "In a classical Monte Carlo (UppASD) the cooled state orders at 30 K, against 39 K in mean field. Since that state isn't the collinear order that was calculated, neither of its temperatures is given as a value. Couplings from small turns may not hold so far from the calculated order, so they suggest only that turning some spins would lower it.", "The response is on a k-mesh of 64 points, with a smearing of 0.05 eV.", "The remaining notes are on the crystal's structure and ground state.", "The crystal's relaxation began in space group P312 with 9 atoms in the primitive cell, and didn't keep that symmetry.", "The magnetic order is undecided, since an order that lay near or below parallel spins in rougher runs has no final run on this structure.", "Without a U, the gap in r²SCAN of a compound with moments on an open d shell can be several times too narrow.", "The ground state leaves out spin–orbit coupling, which is strong on Rh, and can change or remove the moments, and with them the order and any gap."]}, "run_times": {"this_property": ["r²SCAN single point (36 atoms, 36 k-points, spin-polarised, light settings): 20 s on 16 vCPUs (AMD EPYC).", "r²SCAN single point with exchange couplings (36 atoms, 64 k-points, spin-polarised): 28 min on 16 vCPUs (Intel Xeon).", "UppASD, classical Heisenberg Monte Carlo temperature scan with the model's ground state (4 spins and 180 couplings per cell, supercells of some thousands of spins): 99 s on 2 vCPUs (AMD EPYC).", "Together these used 7.5 vCPU-hours."]}}